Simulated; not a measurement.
{"formula": "MnSc2Se4", "space_group": "C2/m", "property": "magnetocrystalline anisotropy and orbital moments", "method": {"name": "r²SCAN with spin–orbit coupling, in the projected form, by second variation", "program": "dft", "known_error": "On insulators with first-row d³ or high-spin d⁵ ions in our tests, it missed the measured anisotropy by up to 0.35 meV per magnetic atom. On eight of those in the DFT code, second variation missed by up to 0.13 meV, which was half of that crystal's measured value, and gave the wrong sign for one with a tiny anisotropy. r²SCAN has no unique form for spins that can tilt. On 60 random magnets with small cells, in the DFT code but with older PAW data and coarser k-meshes, the spin–orbit part in its multicollinear form, which we trust less, differed from the projected form's by a median of 21%, and had the other sign for 6. In the projected form, second variation came within 10% of self-consistent runs for 56 of the 58 of those that had both."}, "notes": ["The anisotropy is for 0 K, and includes the dipolar energy. We haven't tested the orbital moments against measurements.", "An element's sites are numbered as they come in the structure.", "The remaining notes are on the crystal's structure and ground state.", "r²SCAN can choose the wrong magnetic order, or give one to a crystal that really has none."], "caution": "Some of these results are doubtful; see the notes after them.", "values": {"anisotropy_constant_MJ_per_m3": 0.038, "anisotropy_energy_meV_per_magnetic_atom": 0.038, "easy_axis": "b", "hard_axis": "[0.87 0 1]", "direction_is_clear_of_the_known_error": false, "orbital_moments_μB": {"spins along b": {"Mn": 0.014}, "spins along [−0.05 0 1]": {"Mn": 0.014}}}, "structure": {"cell": {"a": 14.194, "b": 3.839, "c": 6.692, "beta": 117.64}, "sites": [["Mn", "2a", 0, 0, 0], ["Sc", "4i", 0.2634, 0, 0.2758], ["Se", "4i", 0.1221, 0, 0.4443], ["Se", "4i", 0.3684, 0, 0.0244]], "relaxed_in": "r²SCAN", "starting_structure": "a calculated one from the Alexandria database"}, "ground_state": {"method": "r²SCAN", "program": "dft", "energy_above_hull_meV_per_atom": 15, "magnetic_order": "antiferromagnetic"}, "notes_on_the_results": {"notes": ["In the calculated order, spins are parallel out to 6.69 Å, and opposed in all of the Mn–Mn pairs at 7.35 Å and in all at 7.40 Å. The real crystal's pattern can be another.", "Spin–orbit coupling is added to the collinear state by second variation. In r²SCAN the spin moments within atomic spheres are Mn ±4.37, Se2 ±0.03 μB. Without spin–orbit coupling, and on a rough k-mesh, the gap is about 1.2 eV.", "The easiest direction comes out as b. Spins along [−0.05 0 1] cost 0.0383 meV per magnetic atom more, and along [0.87 0 1], the hardest, 0.1978. The barrier between the first two is K = 0.0379 MJ/m³, to within about 0.0008 from the k-points and their smearing. K is less than semilocal functionals usually miss by in an insulator, so which direction is easier isn't settled.", "In meV per magnetic atom, the energy along [−0.05 0 1] less that along b is made of −0.013 from spin–orbit coupling in second variation and +0.052 from the dipolar fields between the atoms (without a sample's shape). Half the change in each element's spin–orbit energy is Mn −0.010, Sc −0.001, Se −0.001. That splits what two elements cause together equally between them, and would add up to the first part if second order were exact.", "Orbital moments are means over a site's atoms, projected on orthogonalised (Löwdin) atomic orbitals, in second variation, and positive where parallel to the atom's spin.", "The dipolar part is summed over the spin density of the run without spin–orbit coupling. It leaves out each atom's field on itself, taking an atom to be all the points that lie nearest to it.", "In its projected form, r²SCAN sees the spin density only along the direction that is being tested, so a tilt of the spins away from that direction has no exchange field.", "The finest k-mesh has 240 points, with a smearing of 0.05 eV. The directions are compared by their free energies at that smearing. The PAW data and the cutoff, of 528 eV, are the defaults of the DFT code.", "The remaining notes are on the crystal's structure and ground state.", "The crystal lies 15 meV per atom above another structure of this formula, one from the Materials Project in space group Fd-3m.", "Without a U, the gap in r²SCAN of a compound with moments on an open d shell can be several times too narrow."]}, "run_times": {"this_property": ["r²SCAN single point (14 atoms, 30 k-points, spin-polarised): 22 s on 4 vCPUs (Intel Xeon).", "NumPy and SciPy, dipolar sum over the spin density: 11 s on 4 vCPUs (Intel Xeon).", "r²SCAN single point with force-theorem magnetic anisotropy, continued from the converged state, 2 runs (14 atoms, 30 k-points, spin-polarised): 1.9 min and 5.2 min (240-point k-mesh for the non-self-consistent bands) on 4 vCPUs (Intel Xeon).", "Together these used 31 vCPU-minutes."]}}